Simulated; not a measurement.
{"formula": "Ce2Sb", "space_group": "I4/mmm", "property": "a calculation that gave no result", "of": {"calculation": "a swap", "settings": {"elements": "metals"}}, "method": {"name": "a swap, for the crystal as relaxed in r²SCAN+rVV10", "program": "dft"}, "notes": ["The remaining notes are on the crystal's structure and ground state.", "r²SCAN leaves the 4f electron of trivalent Ce at the Fermi level, which can make an insulator a metal. A partly filled 4f shell has several states in r²SCAN, and a calculation can end in one that is up to 0.1 eV per atom above the lowest.", "r²SCAN+rVV10 can give a metal moments that are too large, or that the real one lacks, and can choose the wrong order."], "caution": "The crystal's structure or ground state is in some doubt; see the notes after the results.", "structure": {"cell": {"a": 4.482, "c": 18.111}, "sites": [["Ce", "4c", 0, 0.5, 0], ["Ce", "4e", 0, 0, 0.18], ["Sb", "4e", 0, 0, 0.3637]], "relaxed_in": "r²SCAN+rVV10", "starting_structure": "a measured one from the Crystallography Open Database"}, "ground_state": {"method": "r²SCAN+rVV10", "program": "dft", "energy_above_hull_meV_per_atom": 0, "magnetic_order": "ferrimagnetic"}, "notes_on_the_results": {"notes": ["The calculation didn't finish.", "The remaining notes are on the crystal's structure and ground state.", "A further run with spin–orbit coupling ended with markedly other moments than the ground state's, which may or may not be the coupling's doing."]}, "run_times": {"this_calculation": ["The learned potential PET-OMat, relaxations of a supercell with an antisite pair (54 atoms, 3 defect positions): 26 s on 16 vCPUs (Intel Xeon).", "r²SCAN+rVV10 relaxation in a fixed cell, with its SCF unconverged, 2 runs (54 atoms, 2×2×2 k-mesh, spin-polarised): 34 to 46 min each on 16 vCPUs (AMD EPYC).", "r²SCAN+rVV10 relaxation in a fixed cell, unfinished, 2 runs (54 atoms, 2×2×2 k-mesh, spin-polarised): 5.0 h each on 32 vCPUs.", "r²SCAN+rVV10 single point (6 atoms, 1,125 k-points, spin-polarised): 74 s on 16 vCPUs (AMD EPYC).", "r²SCAN+rVV10 single point (6 atoms, 72 k-points, spin-polarised): 96 s on 4 vCPUs (Intel Xeon).", "Together these used 342 vCPU-hours."]}}